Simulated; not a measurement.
{"formula": "MnAl2", "space_group": "Fd-3m", "property": "orbital make-up of the electronic states", "method": {"name": "r²SCAN, with Löwdin's projections of the states", "program": "our DFT code", "known_error": "In our tests on 61 crystals, our DFT code and VASP agreed within 0.05 eV on a centre and 1 point on a share nine times in ten, but another choice of orbitals often changes a share by 10 to 60% of itself, and typically moves a centre by 0.1 eV, or by 0.3 for an early metal's d and 0.7 for a metal's p."}, "notes": ["Our DFT code projects the states on free atoms' orbitals, made orthogonal by Löwdin's method, and our own script averages over energy, so counts and shares are approximate.", "A shell's centre is the mean energy of the middle 80% of its filled states, over all its element's atoms, and its marks are the means around their 10% and 90% points. Its count includes its share of the bonds, so a formally empty shell has one too.", "Energies are from the Fermi level, and states are counted down to −12 eV, or −17 for Al 3p. A shell may have gaps between its marks, so its centre is a mean and needn't be a level. Weight in a distant band can pull a mark far out, and the centre too.", "Densities of states are of both spins, and are converged to about 5%, except beside narrow peaks and in dips. Those at the Fermi level are averaged over about 0.1 eV, so beside a steep edge they take in its tail.", "The rest of the states lies in shells that aren't named, such as most elements' outer s, or in no orbital, as between the atoms. Most metals' empty p shells aren't projected on, so their neighbours' counts and shares take in part of that weight.", "The remaining notes are on the crystal's structure and ground state.", "r²SCAN can give a metal moments that are too large, or that the real one lacks, and can choose the wrong order."], "caution": "The crystal's structure or ground state is in some doubt; see the notes after the results.", "values": {"filled_shells": {"Mn 3d": {"electrons_per_atom": 5.9, "centre_eV": -2.54, "lower_mark_eV": -4.4, "upper_mark_eV": -0.8}, "Al 3p": {"electrons_per_atom": 2.2, "centre_eV": -4.05, "lower_mark_eV": -8.1, "upper_mark_eV": -1.0}}, "states_at_the_fermi_level_per_eV_per_atom": 0.43, "mean_states_per_eV_per_atom_in_ranges_from_the_fermi_level": {"−1.5 to 0 eV": 0.48, "−0.3 to 0 eV": 0.42, "0 to 0.3 eV": 0.37, "0 to 1.5 eV": 0.61}, "shares_at_the_fermi_level_percent": {"Mn 3d": 56, "Al 3p": 31, "the rest": 13}, "states_at_the_fermi_level_per_eV_per_atom_of_its_element": {"Mn 3d": 0.72, "Al 3p": 0.2}}, "structure": {"origin_choice": 2, "cell": {"a": 11.228}, "sites": [["Mn", "32e", 0.2148, 0.2148, 0.2148], ["Al", "16c", 0, 0, 0], ["Al", "48f", 0.4285, 0.125, 0.125]], "relaxed_in": "r²SCAN", "starting_structure": "a calculated one from the Alexandria database"}, "ground_state": {"method": "r²SCAN", "program": "our DFT code", "energy_above_hull_meV_per_atom": 73, "magnetic_order": "antiferromagnetic"}, "notes_on_the_results": {"notes": ["Within 1.5 eV of the Fermi level the density of states, per eV and atom and averaged over about 0.1 eV, is highest (0.87) at +1.30 eV. Within 1.5 eV of the Fermi level it is lowest (0.35) at +0.15 eV.", "The remaining notes are on the crystal's structure and ground state.", "Another structure of this formula, one from Alexandria in space group I4/mmm, lies 25 meV per atom below the crystal.", "In its magnetic order, a distortion strains the crystal by up to 1.8% and shifts atoms by up to 0.07 Å, which is averaged out in the structure that is given."]}, "run_times": {"this_property": ["Our DFT code, r²SCAN single point with density of states (48 atoms, 100 k-points, 432-point k-mesh for the density of states, spin-polarised): 11 min on 16 vCPUs (Intel Xeon)."]}}